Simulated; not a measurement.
{"formula": "Mg6NiCrO8", "space_group": "P4/mmm", "property": "magnetocrystalline anisotropy and orbital moments", "method": {"name": "r²SCAN with spin–orbit coupling, by second variation with a local stand-in for r²SCAN's exchange–correlation kernel in the spins' response", "program": "dft", "known_error": "On 20 ferromagnetic metals in our tests, given their measured structures and orders, it had the measured easy direction for 15 and the anisotropy constant within a factor of two for 10, but another order can reverse its sign."}, "notes": ["These values belong to the calculated collinear order, which may well not be the real one, and another order would have others.", "The finest k-mesh has 3,240 points, with 91 empty bands and a smearing of 0.1 eV.", "An element's sites are numbered as they come in the structure.", "The remaining notes are on the crystal's structure and ground state.", "r²SCAN+U can choose the wrong magnetic order, or give one to a crystal that really has none."], "caution": "The crystal's structure or ground state is in some doubt; see the notes after the results.", "values": {"anisotropy_constant_MJ_per_m3": null}, "structure": {"cell": {"a": 4.248, "c": 8.349}, "sites": [["Mg", "1a", 0, 0, 0], ["Mg", "1c", 0.5, 0.5, 0], ["Mg", "4i", 0, 0.5, 0.2523], ["Ni", "1b", 0, 0, 0.5], ["Cr", "1d", 0.5, 0.5, 0.5], ["O", "2e", 0, 0.5, 0.5], ["O", "2f", 0, 0.5, 0], ["O", "2g", 0, 0, 0.246], ["O", "2h", 0.5, 0.5, 0.2528]], "relaxed_in": "r²SCAN+U (U = 2.4 eV on Ni and 1 eV on Cr)", "starting_structure": "a calculated one from the Alexandria database"}, "ground_state": {"method": "r²SCAN+U", "program": "dft", "energy_above_hull_meV_per_atom": 117, "magnetic_order": "ferromagnetic", "kind_of_order_is_decided_in_this_method": false}, "notes_on_the_results": {"notes": ["None of the figures below is given as a value, since it is an oxide or a halide that comes out as a metal, which is often false and then spoils the anisotropy.", "Spin–orbit coupling is added to the collinear state by second variation. In r²SCAN the spin moments within atomic spheres are Ni 1.42, Cr 2.94, O1 0.09, O3 0.04 μB. This calculation leaves out the U, so its moments and gap differ from the ground state's. The net spin moment gives μ₀M = 0.41 T. The magnetic atoms are taken to be those of Ni and Cr.", "The easiest direction comes out as b. Spins along a cost 0.0232 meV per magnetic atom more, and along c, the hardest, 0.0801. The barrier between the first two is K = 0.049 MJ/m³, to within about 0.015 from the k-points and their smearing.", "Orbital moments within atomic spheres, in second variation, with the spins along b and then along a, and positive where parallel to the atom's spin: Ni 0.079 and 0.081; Cr −0.024 and −0.024 μB.", "The remaining notes are on the crystal's structure and ground state.", "The lowest calculated mixture of competing phases rests on the fitted energy of Ni, with which that metal's compounds are usually off by 0.1 eV for each of its atoms, and seldom by over 0.3. Alloys and other metal-rich compounds of Ni are left out in r²SCAN+U, and one of them might lower the mixture.", "The magnetic order is undecided, since the lowest states are too close to rank with confidence.", "The ground state's Fermi level lies about 1.5 eV above a gap of about 0.4 eV, with 1 electron between them for every 16 atoms.", "The crystal comes out as a metal with its U, which suits insulators: a U favours moments, and an order of charges or orbitals that would open a gap can be missed."]}, "run_times": {"this_property": ["r²SCAN single point with force-theorem magnetic anisotropy, 2 runs (16 atoms, 405 k-points, spin-polarised): 54 s and 3.9 min (3,240-point k-mesh for the non-self-consistent bands) on 16 vCPUs (Intel Xeon).", "pymatgen, Ewald sums of magnetic dipoles: 1 s on 4 vCPUs (AMD EPYC).", "Together these used 77 vCPU-minutes."]}}